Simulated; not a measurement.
{"formula": "SrIrIn", "space_group": "Pnma", "property": "optical response and colour of a metal", "method": {"name": "r²SCAN", "program": "dft", "known_error": "In our tests on 21 metals, its reflectance near 633 nm missed the measured one by 4 percentage points in the median, but by 19 to 28 in copper, TiN and AuAl₂, and in an earlier test by 38 in VN."}, "notes": ["The spectrum is that of independent particles, without local fields or spin–orbit coupling. The free electrons' damping isn't calculated, but taken as 0.1 eV. The transitions between bands are smeared by 0.1 eV, and their lifetimes, which would smooth peaks and dips, are left out.", "A reflectance is a flat surface's at normal incidence, and the colour is that of its mirror reflection in daylight. They and ε are means over polarisations. The film is free-standing and has that mean ε, and the sunlight is AM1.5G. The sphere is far smaller than the wavelength, and a value for a range is a mean over photon energy.", "The lowest plasmon is taken as the first energy at which ε₁ rises through zero with an ε₂ under 2, or under 5 if that zero is sharp. The strongest peak of energy loss can lie far higher. Over 8 eV ε₁ often grazes zero, so the plasmon can be many eV wide, and another zero could have counted. Its energy hasn't been tested against measurement."], "caution": "The crystal's structure or ground state is in some doubt; see the notes after the results.", "values": {"unscreened_plasma_energy_of_free_electrons_eV": 3.77, "least_unscreened_plasma_energy_over_polarisations_eV": 3.33, "polarisation_of_plasmon_and_onset": "along b", "lowest_plasmon_eV": 11.64, "interband_onset_eV": null, "reflectance_percent": {"450 nm": 57, "550 nm": 61, "633 nm": 58, "650 nm": 57}, "permittivity_at_633_nm": {"ε1": -2.2, "ε2": 23}, "interband_ε2": {"0.5 eV": 36, "0.75 eV": 35, "1 eV": 30, "1.25 eV": 24, "1.5 eV": 22, "2 eV": 23, "3 eV": 9.0, "5 eV": 4.8}, "plasmonic_quality_−ε1/ε2_at_633_nm": 0.09, "colour_CIELAB": {"L*": 82, "a*": -2, "b*": 3, "C*": 3}, "sunlight_absorbed_by_an_opaque_piece_percent": 42, "daylight_through_a_10_nm_film_percent": 22, "width_of_hyperbolic_range_eV": 0.0, "absorption_of_a_small_sphere_in_water_um2_per_um3": {"400 to 700 nm": 19, "700 to 1350 nm": 5.3}, "mean_interband_ε2_from_800_to_2500_nm": 29}, "structure": {"cell": {"a": 7.629, "b": 4.506, "c": 8.307}, "sites": [["Sr", "4c", 0.0211, 0.25, 0.1783], ["Ir", "4c", 0.2895, 0.25, 0.8844], ["In", "4c", 0.1518, 0.25, 0.5714]], "relaxed_in": "r²SCAN", "starting_structure": "a calculated one from the Alexandria database"}, "ground_state": {"method": "r²SCAN", "program": "dft", "energy_above_hull_meV_per_atom": 51, "magnetic_order": "none"}, "notes_on_the_results": {"notes": ["The free electrons' plasma energy is 3.77 eV (3.3 along a, 4.2 along b and 3.7 along c). The plasmon is given for light polarised along b, where the crystal conducts best. That polarisation's ε₁ first rises through zero at 0.92 eV, but with an ε₂ of 27 that is too damped to count as a plasmon. The lowest zero that is sharp, or has little loss, is the plasmon at 11.64 eV.", "Up to 8 eV, the mean ε₂ of the transitions between bands has local peaks of 38 at 0.6 eV and 4.3 at 7.4 eV. For light polarised along b, the ε₂ of the transitions between bands is already over 1 at 0.3 eV, the lowest energy that is looked at, so no onset is given. A clear window, in which it stays under 1 just above the plasmon, is looked for only where the plasmon lies under 5 eV.", "At 633 nm, depending on the polarisation, it reflects 59% along a, 58% along b and 56% along c, a contrast of 3 points.", "The absorption of a small sphere of it in water has no strong, clear peak between 0.5 and 5 eV, but rises to 99 μm² per μm³ by 5 eV. The sphere's plasmon needs ε₁ near −3.5 and a small ε₂.", "From 5.71 eV to 6.64 eV, ε₁ is negative for one polarisation and positive for another, and that is the widest of several such stretches. But to count as hyperbolic it has to be larger in size than ε₂ in both, and no such range is 0.05 eV wide. Within that stretch it comes nearest at 5.93 eV, where ε is 0.77 + 3.7i along a, 0.32 + 2.7i along b and −0.66 + 3.1i along c.", "The remaining notes are on the crystal's structure and ground state.", "Another structure of this formula, one built by analogy with a form of SrHgIn, in space group C2/m, lies 38 meV per atom below the crystal."]}, "run_times": {"this_property": ["r²SCAN single point with independent-particle optics (12 atoms, 224 k-points, 112-point k-mesh for the optics, 202 bands, k·p interpolation between the k-points): 4.1 min on 4 vCPUs (Intel Xeon)."]}}